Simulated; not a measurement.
{"formula": "Ta4W", "space_group": "I4/m", "property": "electric field gradients and quadrupole couplings", "method": {"name": "r²SCAN", "program": "dft", "known_error": "In our tests on 74 crystals, 83 quadrupole couplings of various elements lay typically 10% from the measured ones, and within 25% four times in five, though small ones can be far off."}, "notes": ["The gradients are for atoms at rest. Vzz is the tensor's principal value of largest size. A coupling is the size of eQVzz/h, for the isotope's tabulated quadrupole moment Q (Stone, IAEA, INDC(NDS)-0833, 2021).", "Spin–orbit coupling is left out, which can move the gradients at and beside Ta and W. In our tests it moved some heavy elements' by next to nothing, and Bi's in Bi₂Se₃ by over half.", "We haven't compared a gradient at W with measurement, so the known error doesn't cover it."], "caution": "Some of these results are doubtful; see the notes after them.", "values": {"sites": {"Ta": {"Vzz_1e21_V_per_m2": -3.44, "asymmetry": 0.7, "Vzz_axis": "at right angles to c", "isotope": "181Ta", "quadrupole_coupling_size_MHz": 264, "highest_NQR_line_MHz": 53.6}, "W": {"Vzz_1e21_V_per_m2": -4.0, "asymmetry": 0.0}}}, "structure": {"cell": {"a": 7.349, "c": 3.255}, "sites": [["Ta", "8h", 0.2077, 0.406, 0], ["W", "2a", 0, 0, 0]], "relaxed_in": "r²SCAN", "starting_structure": "a calculated one from the Alexandria database"}, "ground_state": {"method": "r²SCAN", "program": "dft", "energy_above_hull_meV_per_atom": 1, "magnetic_order": "none"}, "notes_on_the_results": {"notes": ["By Löwdin's projections, Ta's d orbitals hold 4.10 electrons, and dxy + dx²−y² − (dxz + dyz)/2 − dz² is 0.00, with z along the axis of Vzz. These counts move charge from anions to cations, so they compare only between sites with like neighbours, and to about 0.03 electron. A positive imbalance makes Vzz more positive, but uneven p orbitals, which aren't counted, often outweigh it.", "At W, a coarser mesh of k-points may change the gradient by up to a quarter, or by 0.04 × 10²¹ V/m² where it is small."]}, "run_times": {"this_property": ["r²SCAN single point with electric field gradients (5 atoms, 4,860 k-points): 12 s on 16 vCPUs (AMD EPYC).", "r²SCAN single point with electric field gradients (5 atoms, 2,187 k-points): 17 s on 4 vCPUs (AMD EPYC).", "r²SCAN single point (5 atoms, 1,029 k-points): 14 s on 4 vCPUs (AMD EPYC).", "Together these used 5.3 vCPU-minutes."]}}